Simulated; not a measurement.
{"series": "Monolayers with Na on the site of a cation beside H as an adatom", "what_changes": "the host", "about": "These values are gathered from the members' own records, and the series may have further members that aren't given here. A pair of members is compared in the methods that have both. The methods disagree on it if two put it in opposite orders, each by more than any stated margin, and it's otherwise too close to tell if one is within that margin. Signs are counted likewise. A percentage is null where the mean size is within the margin. Agreement between methods doesn't show that they're right.", "quantities": [{"quantity": "the neutral defect's formation energy, with every element from its own phase, in eV", "methods_and_checks": ["Plane-wave DFT, of single defects or pairs in free-standing monolayers, in cells of 72 to 252 sites at Γ, with no spin–orbit coupling. Each charge's lowest shape and spin was searched for, and charged cells are corrected to a lone defect. HSE06, r²SCAN+rVV10 and rev-vdW-DF2 are relaxed on their own lattices. The screened hybrid, whose exact exchange follows the sheet's screening, is a single point on HSE06's structure. X_Y is X on a site of Y, v a vacancy, ad an adatom and i an interstitial. The levels missed their lab check, by about 15% of the gap against 12 that were measured on substrates, and ordered those no better than chance. HSE06's type of doping was right in 24 of 26 cases. No formation energy was checked against a measurement."], "members": [{"member": "Na_B–H_ad in h-BN", "HSE06": 5.18, "r²SCAN+rVV10": 4.72, "rev-vdW-DF2": 4.64}, {"member": "Na_In–H_ad in InSe", "note": "At the charge 0 the same atoms were 0.1 eV lower as another defect, in HSE06, which isn't counted.", "HSE06": 1.15, "r²SCAN+rVV10": 1.2, "rev-vdW-DF2": 1.02}, {"member": "Na_Sn–H_ad in SnS₂", "note": "At the charge 0, r²SCAN+rVV10 has another shape or spin than HSE06, and rev-vdW-DF2 starts from that. At the charge 0 the same atoms were 0.1 eV lower as another defect, in HSE06, which isn't counted.", "HSE06": 1.14, "r²SCAN+rVV10": 1.3, "rev-vdW-DF2": 1.0}, {"member": "Na_Ga–H_ad in GaSe", "note": "At the charge 0, r²SCAN+rVV10 has another shape or spin than HSE06, and rev-vdW-DF2 starts from that. At the charge 0 the same atoms were 0.3 eV lower as another defect, in HSE06, which isn't counted.", "HSE06": 1.73, "r²SCAN+rVV10": 1.54, "rev-vdW-DF2": 1.49}], "agreement": {"margin": 0.1, "all methods": {"on_each_member's_sign": {"agree": 4, "disagree": 0}, "on_each_pair's_order": {"agree": 5, "disagree": 0, "too_close_to_tell": 1}}, "r²SCAN+rVV10 against HSE06": {"on_each_member's_sign": {"agree": 4, "disagree": 0}, "on_each_pair's_order": {"agree": 5, "disagree": 0, "too_close_to_tell": 1}, "mean_difference": -0.11, "mean_absolute_difference_as_percent_of_the_mean_size": 9.3, "mean_absolute_difference_in_changes_between_members_as_percent_of_their_mean_size": 16.5}, "rev-vdW-DF2 against HSE06": {"on_each_member's_sign": {"agree": 4, "disagree": 0}, "on_each_pair's_order": {"agree": 5, "disagree": 0, "too_close_to_tell": 1}, "mean_difference": -0.262, "mean_absolute_difference_as_percent_of_the_mean_size": 11.4, "mean_absolute_difference_in_changes_between_members_as_percent_of_their_mean_size": 10.5}}}, {"quantity": "the (+1/0) level, in eV above the middle of each method's own gap", "methods_and_checks": ["Plane-wave DFT, of single defects or pairs in free-standing monolayers, in cells of 72 to 252 sites at Γ, with no spin–orbit coupling. Each charge's lowest shape and spin was searched for, and charged cells are corrected to a lone defect. HSE06, r²SCAN+rVV10 and rev-vdW-DF2 are relaxed on their own lattices. The screened hybrid, whose exact exchange follows the sheet's screening, is a single point on HSE06's structure. X_Y is X on a site of Y, v a vacancy, ad an adatom and i an interstitial. The levels missed their lab check, by about 15% of the gap against 12 that were measured on substrates, and ordered those no better than chance. HSE06's type of doping was right in 24 of 26 cases. No formation energy was checked against a measurement."], "members": [{"member": "Na_B–H_ad in h-BN", "note": "HSE06's gap is 5.67 eV.", "HSE06": -2.71, "screened hybrid": -2.43, "r²SCAN+rVV10": -2.95, "rev-vdW-DF2": -2.7}, {"member": "Na_In–H_ad in InSe", "note": "HSE06's gap is 2.27 eV. At the charge +1 the same atoms were 0.4 eV lower as another defect, in HSE06, which isn't counted. At the charge 0 the same atoms were 0.1 eV lower as another defect, in HSE06, which isn't counted.", "HSE06": -0.35, "screened hybrid": -0.47, "r²SCAN+rVV10": -0.52, "rev-vdW-DF2": -0.29}, {"member": "Na_Sn–H_ad in SnS₂", "note": "HSE06's gap is 2.52 eV. At the charge 0, r²SCAN+rVV10 has another shape or spin than HSE06, and rev-vdW-DF2 starts from that. At the charge +1 the same atoms were 0.3 eV lower as another defect, in HSE06, which isn't counted. At the charge 0 the same atoms were 0.1 eV lower as another defect, in HSE06, which isn't counted.", "HSE06": -0.41, "screened hybrid": -0.41, "r²SCAN+rVV10": -0.48}, {"member": "Na_Ga–H_ad in GaSe", "note": "HSE06's gap is 2.85 eV. At the charge 0, r²SCAN+rVV10 has another shape or spin than HSE06, and rev-vdW-DF2 starts from that. At the charge 0 the same atoms were 0.3 eV lower as another defect, in HSE06, which isn't counted. In HSE06 the charge 0 is never the lowest (negative U).", "HSE06": -0.5, "screened hybrid": -0.59, "r²SCAN+rVV10": -0.77, "rev-vdW-DF2": -0.46}], "agreement": {"margin": 0.1, "all methods": {"on_each_member's_sign": {"agree": 4, "disagree": 0}, "on_each_pair's_order": {"agree": 4, "disagree": 0, "too_close_to_tell": 2}}, "screened hybrid against HSE06": {"on_each_member's_sign": {"agree": 4, "disagree": 0}, "on_each_pair's_order": {"agree": 4, "disagree": 0, "too_close_to_tell": 2}, "mean_difference": 0.0175, "mean_absolute_difference_as_percent_of_the_mean_size": 12.3, "mean_absolute_difference_in_changes_between_members_as_percent_of_their_mean_size": 18.0}, "r²SCAN+rVV10 against HSE06": {"on_each_member's_sign": {"agree": 4, "disagree": 0}, "on_each_pair's_order": {"agree": 4, "disagree": 0, "too_close_to_tell": 2}, "mean_difference": -0.188, "mean_absolute_difference_as_percent_of_the_mean_size": 18.9, "mean_absolute_difference_in_changes_between_members_as_percent_of_their_mean_size": 9.3}, "rev-vdW-DF2 against HSE06": {"on_each_member's_sign": {"agree": 3, "disagree": 0}, "on_each_pair's_order": {"agree": 3, "disagree": 0}, "mean_difference": 0.0367, "mean_absolute_difference_as_percent_of_the_mean_size": 3.1, "mean_absolute_difference_in_changes_between_members_as_percent_of_their_mean_size": 2.1}}}, {"quantity": "the (0/-1) level, in eV above the middle of each method's own gap", "methods_and_checks": ["Plane-wave DFT, of single defects or pairs in free-standing monolayers, in cells of 72 to 252 sites at Γ, with no spin–orbit coupling. Each charge's lowest shape and spin was searched for, and charged cells are corrected to a lone defect. HSE06, r²SCAN+rVV10 and rev-vdW-DF2 are relaxed on their own lattices. The screened hybrid, whose exact exchange follows the sheet's screening, is a single point on HSE06's structure. X_Y is X on a site of Y, v a vacancy, ad an adatom and i an interstitial. The levels missed their lab check, by about 15% of the gap against 12 that were measured on substrates, and ordered those no better than chance. HSE06's type of doping was right in 24 of 26 cases. No formation energy was checked against a measurement."], "members": [{"member": "Na_B–H_ad in h-BN", "note": "HSE06's gap is 5.67 eV.", "HSE06": 0.09, "screened hybrid": 0.29, "r²SCAN+rVV10": -0.05, "rev-vdW-DF2": 0.12}, {"member": "Na_In–H_ad in InSe", "note": "HSE06's gap is 2.27 eV. At the charge 0 the same atoms were 0.1 eV lower as another defect, in HSE06, which isn't counted.", "HSE06": -0.01, "screened hybrid": 0.01, "r²SCAN+rVV10": -0.12, "rev-vdW-DF2": 0.1}, {"member": "Na_Sn–H_ad in SnS₂", "note": "HSE06's gap is 2.52 eV. At the charge 0, r²SCAN+rVV10 has another shape or spin than HSE06, and rev-vdW-DF2 starts from that. At the charge 0 the same atoms were 0.1 eV lower as another defect, in HSE06, which isn't counted. In HSE06 the charge -1 is never the lowest (negative U).", "HSE06": 0.98, "screened hybrid": 0.8, "r²SCAN+rVV10": 0.57, "rev-vdW-DF2": 0.71}, {"member": "Na_Ga–H_ad in GaSe", "note": "HSE06's gap is 2.85 eV. At the charge 0, r²SCAN+rVV10 has another shape or spin than HSE06, and rev-vdW-DF2 starts from that. At the charge 0 the same atoms were 0.3 eV lower as another defect, in HSE06, which isn't counted. At the charge -1 the same atoms were 0.2 eV lower as another defect, in r²SCAN+rVV10's rough search, which isn't counted. In HSE06 the charge 0 is never the lowest (negative U).", "HSE06": -0.79, "screened hybrid": -0.81, "r²SCAN+rVV10": -0.81, "rev-vdW-DF2": -0.49}], "agreement": {"margin": 0.1, "all methods": {"on_each_member's_sign": {"agree": 2, "disagree": 0, "too_close_to_tell": 2}, "on_each_pair's_order": {"agree": 5, "disagree": 0, "too_close_to_tell": 1}}, "screened hybrid against HSE06": {"on_each_member's_sign": {"agree": 2, "disagree": 0, "too_close_to_tell": 2}, "on_each_pair's_order": {"agree": 5, "disagree": 0, "too_close_to_tell": 1}, "mean_difference": 0.005, "mean_absolute_difference_as_percent_of_the_mean_size": 22.5, "mean_absolute_difference_in_changes_between_members_as_percent_of_their_mean_size": 21.8}, "r²SCAN+rVV10 against HSE06": {"on_each_member's_sign": {"agree": 2, "disagree": 0, "too_close_to_tell": 2}, "on_each_pair's_order": {"agree": 5, "disagree": 0, "too_close_to_tell": 1}, "mean_difference": -0.17, "mean_absolute_difference_as_percent_of_the_mean_size": 36.4, "mean_absolute_difference_in_changes_between_members_as_percent_of_their_mean_size": 22.2}, "rev-vdW-DF2 against HSE06": {"on_each_member's_sign": {"agree": 2, "disagree": 0, "too_close_to_tell": 2}, "on_each_pair's_order": {"agree": 5, "disagree": 0, "too_close_to_tell": 1}, "mean_difference": 0.0425, "mean_absolute_difference_as_percent_of_the_mean_size": 38.0, "mean_absolute_difference_in_changes_between_members_as_percent_of_their_mean_size": 33.1}}}]}